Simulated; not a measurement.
{"formula": "C7H8N2OS", "space_group": "P2_1/c", "property": "effective masses", "method": {"name": "r²SCAN+rVV10 without spin–orbit coupling or phonons, as the bare bands' conductivity masses, averaged over each edge's carriers at 300 K", "program": "The DFT code and BoltzTraP2 26.3.1"}, "notes": ["A carrier's mass is the harmonic mean over directions.", "The distance to the next band is the least at one k-point, among the states within 0.1 eV of the edge.", "A density-of-states mass gives the effective density of states at 300 K, and can lie under the conductivity mass where a band isn't parabolic.", "Values are capped at 50 mₑ. A heavier mass is only rough, and the interpolation's noise can make it far too light.", "Coordinates of k are in the reciprocal axes of the conventional cell.", "The remaining notes are on the crystal's structure and ground state.", "In a crystal of molecules, the gap in r²SCAN+rVV10 was typically 35 to 45% narrower than by G₀W₀ in our tests."], "values": {"electron_mass_mₑ": 8.9, "electron_masses_by_direction_mₑ": {"at 10° from a": 4.7, "along b": 12, "at 10° from the normal to the ab plane": 22}, "electron_density_of_states_mass_mₑ": 7.6, "effective_density_of_conduction_states_at_300_K_per_cm3": 5.3e+20, "conduction_bottom_at": "zone-boundary point k = (0.5, 0, 0)", "distance_to_the_next_conduction_band_eV": 0.0, "hole_mass_mₑ": 20, "hole_masses_by_direction_mₑ": {"along a": 10, "along b": 23, "normal to the ab plane": "over 50"}, "hole_density_of_states_mass_mₑ": 13, "effective_density_of_valence_states_at_300_K_per_cm3": 1.1e+21, "valence_top_at": "zone-boundary point k = (0.5, 0.5, 0)", "distance_to_the_next_valence_band_eV": 0.0}, "structure": {"cell": {"a": 5.592, "b": 8.71, "c": 15.332, "beta": 97.2}, "sites": [["C", "4e", 0.0215, 0.0073, 0.3466], ["C", "4e", 0.042, 0.5278, 0.2516], ["C", "4e", 0.1343, 0.1079, 0.2011], ["C", "4e", 0.1648, 0.6214, 0.1867], ["C", "4e", 0.2743, 0.1425, 0.0605], ["C", "4e", 0.4318, 0.1913, 0.9385], ["C", "4e", 0.4115, 0.7259, 0.0051], ["H", "4e", -0.0148, 0.007, 0.0824], ["H", "4e", 0.0373, 0.0991, 0.6265], ["H", "4e", 0.1169, 0.7419, 0.1815], ["H", "4e", 0.1489, 0.0613, 0.7868], ["H", "4e", 0.1963, 0.0507, 0.3742], ["H", "4e", 0.2597, 0.6583, 0.0197], ["H", "4e", 0.3528, 0.5951, 0.1844], ["H", "4e", 0.436, 0.1833, 0.8684], ["O", "4e", 0.2863, 0.1976, 0.2369], ["N", "4e", 0.1202, 0.0781, 0.113], ["N", "4e", 0.2528, 0.1171, 0.9754], ["S", "4e", 0.4865, 0.7395, 0.8998]], "relaxed_in": "r²SCAN+rVV10", "starting_structure": "a measured one from the Crystallography Open Database"}, "ground_state": {"method": "r²SCAN+rVV10", "program": "dft", "energy_above_hull_meV_per_atom": 228, "magnetic_order": "none"}, "notes_on_the_results": {"notes": ["Holes, whose edge lies at the zone-boundary point k = (0.5, 0.5, 0): 10.0 mₑ along a, 22.6 along b and 350 normal to the ab plane, with a harmonic mean of 20.4. Their density-of-states mass, with all bands and valleys, is 12.6 mₑ. Two bands meet at the edge, to within 5 meV.", "The remaining notes are on the crystal's structure and ground state.", "Its volume ends 8% smaller than in the measured structure from which it began. The calculation leaves out thermal and zero-point expansion."], "on_the_method": {"known_error": "We have no test on crystals of molecules or on bands as narrow as its electrons' and holes', whose masses depend strongly on the functional, and whose real carriers often hop as small polarons."}}, "run_times": {"this_property": ["r²SCAN+rVV10 single point with band energies, 5 runs (76 atoms, 16 k-points): from 28 s (bands at 15 k-points) to 3.9 min (bands at 320 k-points) on 16 vCPUs (Intel Xeon), summing to 9.8 min.", "BoltzTraP2, band interpolation and Boltzmann transport (76 atoms, 8 bands, 145 irreducible k-points): 3 s on 4 vCPUs (AMD EPYC).", "Together these used 2.6 vCPU-hours."]}}